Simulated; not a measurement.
{"formula": "KAu(N3)4", "space_group": "C2/c", "property": "electric field gradients and quadrupole couplings", "method": {"name": "r²SCAN", "program": "dft", "known_error": "These runs use's own PAW data, which differ from the ground state's."}, "notes": ["The gradients are for atoms at rest. Vzz is the tensor's principal value of largest size. A coupling is the size of eQVzz/h, for the isotope's tabulated quadrupole moment Q (Stone, IAEA, INDC(NDS)-0833, 2021). A site's number counts its element's sites in the structure's order.", "Spin–orbit coupling is left out, which can move the gradients at and beside Au. In our tests it moved some heavy elements' by next to nothing, and Bi's in Bi₂Se₃ by over half.", "The remaining notes are on the crystal's structure and ground state.", "r²SCAN makes azides too stable beside N₂. So an azide can seem stable though the real one would release energy by giving off N₂.", "The gap in r²SCAN is typically 20 to 30% too narrow, by our tests."], "caution": "Some of these results are doubtful; see the notes after them.", "structure": {"cell": {"a": 10.767, "b": 10.444, "c": 7.651, "beta": 91.94}, "sites": [["K", "4e", 0, 0.0814, 0.25], ["Au", "4e", 0, 0.4924, 0.25], ["N", "8f", 0.0909, 0.1734, 0.9234], ["N", "8f", 0.1069, 0.2747, 0.8713], ["N", "8f", 0.1204, 0.3459, 0.3171], ["N", "8f", 0.1355, 0.3786, 0.8167], ["N", "8f", 0.1884, 0.099, 0.5455], ["N", "8f", 0.2177, 0.3775, 0.3877]], "relaxed_in": "r²SCAN", "starting_structure": "a calculated one from the Materials Project"}, "values": {"sites": {"K": {"Vzz_1e21_V_per_m2": 0.74, "asymmetry": 0.78, "isotope": "39K", "quadrupole_coupling_size_MHz": 1.07, "highest_NQR_line_MHz": 0.589}, "Au": {"Vzz_1e21_V_per_m2": 18.5, "asymmetry": 0.05, "Vzz_axis": "at 88° to its shortest bond (to N)", "isotope": "197Au", "quadrupole_coupling_size_MHz": 245, "highest_NQR_line_MHz": 123}, "N1": {"Vzz_1e21_V_per_m2": 3.72, "asymmetry": 0.98, "isotope": "14N", "quadrupole_coupling_size_MHz": 1.84, "highest_NQR_line_MHz": 1.83}, "N2": {"Vzz_1e21_V_per_m2": -1.43, "asymmetry": 0.48, "isotope": "14N", "quadrupole_coupling_size_MHz": 0.706, "highest_NQR_line_MHz": 0.614}, "N3": {"Vzz_1e21_V_per_m2": 6.63, "asymmetry": 0.7, "isotope": "14N", "quadrupole_coupling_size_MHz": 3.28, "highest_NQR_line_MHz": 3.04}, "N4": {"Vzz_1e21_V_per_m2": 6.54, "asymmetry": 0.76, "isotope": "14N", "quadrupole_coupling_size_MHz": 3.23, "highest_NQR_line_MHz": 3.04}, "N5": {"Vzz_1e21_V_per_m2": 3.85, "asymmetry": 0.83, "isotope": "14N", "quadrupole_coupling_size_MHz": 1.9, "highest_NQR_line_MHz": 1.83}, "N6": {"Vzz_1e21_V_per_m2": -1.42, "asymmetry": 0.31, "isotope": "14N", "quadrupole_coupling_size_MHz": 0.701, "highest_NQR_line_MHz": 0.58}}}, "ground_state": {"method": "r²SCAN", "program": "dft", "energy_above_hull_meV_per_atom": 572, "magnetic_order": "none"}, "notes_on_the_results": {"notes": ["By Löwdin's projections in the DFT code, Au's d orbitals hold 9.13 electrons, and dxy + dx²−y² − (dxz + dyz)/2 − dz² is −0.59, with z along the axis of Vzz. These counts move charge from anions to cations, so they compare only between sites with like neighbours, and to about 0.03 electron. A positive imbalance makes Vzz more positive, but uneven p orbitals, which aren't counted, often outweigh it.", "The gradient at Au is less sure than the known error says. Those of linear gold(I) were 11 to 38% too small, and those of square-planar gold(III) up to 1.9 mm/s off, most of all where the measured one is near zero.", "Where the asymmetry is near 1, Vzz's sign and axis say little."]}, "run_times": {"this_property": ["r²SCAN single point with electric field gradients (28 atoms, 96 k-points): 73 s on 4 vCPUs (Intel Xeon).", "r²SCAN single point (28 atoms, 96 k-points): 18 s on 16 vCPUs (AMD EPYC).", "Together these used 9.7 vCPU-minutes."]}}